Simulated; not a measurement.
{"formula": "Cs2TeI6", "space_group": "Fm-3m", "property": "point defect", "of": {"defect": "interstitial H"}, "method": {"name": "r²SCAN+rVV10 supercell at one k-point, searched from several starting structures in PBEsol, corrected for its size, and set against HSE06's band edges", "program": "VASP 6.6.1, with our DFT code for the band edges and the permittivity, and pydefect 0.10.1 for the correction"}, "notes": ["Charges from +1 to −1 were calculated, in a supercell of 54 atoms whose images lie 14.3 Å apart. There, at one mean-value k-point, away from Γ, VASP relaxed ten defect structures with PBEsol, and then, with r²SCAN+rVV10, the best at each charge that the defect held. A relaxation stops, often at its first step in the second functional, once it is predicted to gain under 4 meV more in the first or 8 meV in the second, and that gain is counted. One that runs out of steps may have up to 50 meV left. The size correction (after Kumagai and Oba) uses a static permittivity of 9.0.", "H₂ is taken as no richer than at 1000 K and 1 bar, and all else is at 0 K. Steam and hydrogen's other gaseous compounds are counted only as solids at 0 K, so in a crystal that hydrogen reduces easily the true formation energy is higher.", "Only its likeliest places were calculated, so a lower one may have been missed. Only the nearest neighbours are listed, so longer bonds may be left out.", "The remaining notes are on the crystal's structure and ground state.", "The gap of a halide in r²SCAN+rVV10 is typically 25 to 35% too narrow, by our tests.", "With spin–orbit coupling a gap in r²SCAN+rVV10 is usually too narrow, so it needn't be nearer the real one than the gap without."], "values": {"host_band_gap_eV": 1.77, "stable_charges": [1, 0], "further_charges_may_be_stable": true, "transition_levels": [{"charges": "+1/0", "above_valence_band_eV": 1.0, "below_conduction_band_eV": 0.77, "kind": "electron localised at the defect"}], "formation_energy_with_fermi_level_at_valence_band_top_eV": {"+1": 0.68, "0": 1.69, "-1": 3.7}, "formation_energy_with_fermi_level_in_mid_gap_eV": 1.57, "growth_for_these_energies": {"favours_the_defect": "most", "chemical_potentials_from_elements_at_0_K_eV": {"H": -0.71}, "in_equilibrium_with": ["H₂ gas at 1000 K and 1 bar"]}, "unpaired_electrons": {"+1": 0, "0": 1}, "capture_of_a_carrier": {"charge_before": 0, "captures": "hole", "zero_phonon_line_eV": 1.0, "relaxation_energy_eV": 0.45, "mean_phonon_energy_meV": 14, "huang_rhys_factor": 33.1, "classical_barrier_to_nonradiative_capture_eV": 0.17, "emission_peak_if_radiative_eV": 0.55, "emission_width_at_300_K_eV": 0.36}}, "structure": {"cell": {"a": 11.683}, "sites": [["Cs", "8c", 0.25, 0.25, 0.25], ["Te", "4a", 0, 0, 0], ["I", "24e", 0.252, 0, 0]], "relaxed_in": "r²SCAN+rVV10", "starting_structure": "a calculated one from the Materials Project"}, "ground_state": {"method": "r²SCAN+rVV10", "program": "our DFT code", "energy_above_hull_meV_per_atom": 0, "magnetic_order": "none"}, "notes_on_the_results": {"notes": ["Aligned by the mean electrostatic potential, HSE06's valence-band top lies 0.19 eV below r²SCAN+rVV10's, and its conduction-band bottom 0.13 eV above r²SCAN+rVV10's, whose gap is 1.46 eV with the supercell's settings. These values leave out spin–orbit coupling, which narrows the ground state's gap by 0.23 eV. Unless it is said below, a deep level stays put while those edges move, so its depth changes by that edge's shift.", "At the level (+1/0) the electron is localised in an antibonding orbital around one Te (one with 6 I neighbours). Its energy is taken from the orbital that it fills, in the distorted cell with that orbital empty, since r²SCAN would spread it out, and moves with the conduction-band bottom from r²SCAN to HSE06. It isn't known whether the defect can turn negative, since no starting structure put a second electron into the first one's distortion.", "At a charge of +1, it has 2 I at 1.84 to 2.00 Å. At a charge of 0 the defect has the localised electron. 39% of its orbital is on one Te, with 39% in all on two I nearby. The Te's 6 bonds to I, of 2.81 to 3.16 Å, change by between −0.09 and +0.31 Å. Another bond of 1.84 Å, between one H and one I, shortens by 0.17 Å.", "At a charge of −1 it or the atoms near it can rearrange, but the best such structure that was found misses being stable by 0.24 eV where it comes nearest: it has 1 I at 1.66 Å, and 2 I atoms have moved 0.7 Å off their sites.", "At a charge of 0 the defect can capture a hole from the valence-band top, which frees 1.00 eV. The atoms then move, by 7.0 amu^½ Å in mass-weighted distance, and give 0.45 eV to phonons, so the emission peaks at 0.55 eV. Of that relaxation, 0.09 eV is the correction for the cell's size, mostly for the ions' polarisation beyond it. The motion and its forces are only those within the cell. By the forces that set off that motion, the phonons' mean energy is 14 meV, and so the Huang–Rhys factor is 33. That makes the band 0.19 eV wide at half its height in the cold, and 0.36 eV at 300 K. The two states' parabolas cross 0.17 eV up, which is the classical barrier to capture without light. Any error in HSE06's gap passes into these energies. Stiff modes rule the phonons' mean energy, so the Huang–Rhys factor is a lower bound. In our tests in GaN, this method's emission peaks were 0.15 to 0.9 eV too low."], "on_the_method": {"known_error": "This sort of defect wasn't checked systematically, but donors' levels deeper than 0.1 eV were 0.4 eV from measured ones on average, and anion vacancies' 0.6 eV; formation energies were 0.5 eV off for Schottky and Frenkel pairs, nearly all in halides, and a like calculation of neutral oxygen vacancies was 0.8 eV off."}}, "run_times": {"this_property": ["Our DFT code, r²SCAN single point, 2 runs (9 atoms): 7 s (3×3×3 k-mesh) and 9 s (5×5×5 k-mesh) on 4 vCPUs (Intel Xeon).", "Our DFT code, r²SCAN single point with band energies, 3 runs (9 atoms, 3×3×3 k-mesh): from 9 s (bands at 15 k-points) to 11 s (bands at 22 k-points) on 4 vCPUs (Intel Xeon), summing to 30 s.", "Our DFT code, HSE06 single point (9 atoms, 4×4×4 k-mesh): 51 s on 16 vCPUs (Intel Xeon).", "Our DFT code, r²SCAN single point with band energies (9 atoms, 4×4×4 k-mesh, bands at 4 k-points): 11 s on 4 vCPUs (Intel Xeon).", "Our DFT code, r²SCAN DFPT Γ-point phonons, permittivity and Born charges with their ground state (9 atoms, 4×4×4 k-mesh, further k-points of its own for the field's response): 54 s on 16 vCPUs (Intel Xeon).", "pydefect, finite-size charge corrections, 14 runs: 2 to 3 s each on 4 vCPUs (AMD EPYC), summing to 35 s.", "Its runs, timed or not, include those on the perfect crystal, and any on an element, but not those behind its hull of competing phases."]}}